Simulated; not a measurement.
{"formula": "InPSeS3", "space_group": "P1", "property": "lattice thermal conductivity", "of": {"temperature_K": 600}, "method": {"name": "the phonons' Boltzmann equation with three-phonon, four-phonon and isotope scattering, and wave-like tunnelling between branches, on forces from r²SCAN+rVV10", "program": "The DFT code, phono3py 4.13 and FourPhonon 1.3, with our own scripts for the force constants", "known_error": "In our test of r²SCAN near 300 K on 44 crystals that are bonded in three dimensions, it lay typically 13% above single crystals' measured values and 50% above polycrystals', and one in ten was off by a factor of 2."}, "notes": ["Se and S are ordered here on sites with like surroundings, over which a real sample may mix them at random. The conductivity is the ordered model's. Scattering by disorder is left out, so the disordered alloy's may be several times lower, above all where it mixes unlike masses.", "The conductivity is a mean over directions, for the perfect lattice as it is at 0 K, whether or not that survives to this temperature.", "The force constants were fitted to the forces in 296 randomly displaced supercells, with Born charges found by perturbation theory with r²SCAN.", "The strongest bonds set the cubic forces' share, which says little of a loosely held atom.", "The carriers' medians are weighted by the heat that each mode carries, and that of the free path needn't be the product of the other two. These medians follow whichever modes still carry the heat, so more scattering can raise them.", "Branches are counted from the lowest at each wavevector.", "The phonons' mesh has 2,197 wavevectors, and a listed mode's share of the heat is that of all its equivalent wavevectors together. The modes nearest Γ also stand for the longer waves that the mesh misses, so their shares, and those of the lowest frequencies, depend on the mesh. The four-phonon rates are sampled at random, so the lifetime and share of a mode that is scattered mostly that way can be far off.", "Tunnelling between branches is in the conductivity, and is left out of the shares of the heat and of the medians.", "An element's sites are numbered in the order in which the structure lists them.", "Wavevectors q are in the reciprocal axes of the conventional cell.", "The remaining notes are on the crystal's structure and ground state.", "The gap in r²SCAN+rVV10 is typically 20 to 30% too narrow, by our tests."], "structure": {"cell": {"a": 5.692, "b": 5.763, "c": 6.046, "alpha": 117.24, "beta": 117.59, "gamma": 90.48}, "sites": [["In", "1a", 0, 0, 0], ["P", "1a", 0.2583, 0.7604, 0.5043], ["Se", "1a", 0.8713, 0.4353, 0.2512], ["S", "1a", 0.1811, 0.1072, 0.7406], ["S", "1a", 0.3733, 0.835, 0.2628], ["S", "1a", 0.5641, 0.6363, 0.7363]], "relaxed_in": "r²SCAN+rVV10", "starting_structure": "a calculated one from the Open Quantum Materials Database"}, "values": {"conductivity_W_per_m_K": 1.4, "conductivity_by_axis_W_per_m_K": {"a": 1.3, "b": 1.3, "c": 1.4}, "principal_conductivities_W_per_m_K": [1.2, 1.3, 1.7], "isotopically_pure_conductivity_W_per_m_K": 1.4, "conductivity_in_100_nm_grains_W_per_m_K": 1.1, "conductivity_by_axis_within_one_100_nm_grain_W_per_m_K": {"a": 0.98, "b": 0.98, "c": 1.1}, "frequency_below_which_heat_is_carried_in_100_nm_grains_cm-1": {"50%": 38, "90%": 62}, "percent_of_heat_by_the_lowest_three_branches_in_100_nm_grains": 92, "lattice_thermal_diffusivity_mm2_per_s": 0.88, "isochoric_heat_capacity_MJ_per_m3_K": 1.6, "heat_carriers": {"median_free_path_nm": 23, "median_speed_km_per_s": 2.1, "median_lifetime_ps": 10, "percent_of_heat_capacity_that_carries_half_the_heat": 0.98}, "frequency_below_which_heat_is_carried_cm-1": {"50%": 34, "90%": 57}, "percent_of_heat_by_frequency_cm-1": {"0 to 10": 5, "10 to 20": 17, "20 to 30": 20, "30 to 40": 22, "40 to 50": 19, "50 to 60": 10, "60 to 70": 3, "70 to 80": 1, "over 80": 4}, "percent_of_heat_by_branch": {"1": 38, "2": 30, "3": 26, "4": 2, "5": 0, "6": 0, "7 to 18": 3}, "modes_that_carry_the_most_heat": [{"branch": 2, "at": "q = (0, 1/13, −1/13)", "equivalent_wavevectors": 2, "frequency_cm-1": 12, "speed_km_per_s": 2.6, "lifetime_ps": 56, "percent_of_heat": 1.3}, {"branch": 3, "at": "q = (0, 1/13, 0)", "equivalent_wavevectors": 2, "frequency_cm-1": 19, "speed_km_per_s": 3.6, "lifetime_ps": 29, "percent_of_heat": 1.3}, {"branch": 3, "at": "q = (1/13, 0, 0)", "equivalent_wavevectors": 2, "frequency_cm-1": 21, "speed_km_per_s": 3.9, "lifetime_ps": 23, "percent_of_heat": 1.2}, {"branch": 1, "at": "q = (1/13, 0, 0)", "equivalent_wavevectors": 2, "frequency_cm-1": 10, "speed_km_per_s": 2.2, "lifetime_ps": 72, "percent_of_heat": 1.2}, {"branch": 1, "at": "q = (0, 1/13, 0)", "equivalent_wavevectors": 2, "frequency_cm-1": 7, "speed_km_per_s": 2.1, "lifetime_ps": 76, "percent_of_heat": 1.2}, {"branch": 3, "at": "q = (0, 1/13, −1/13)", "equivalent_wavevectors": 2, "frequency_cm-1": 21, "speed_km_per_s": 4.0, "lifetime_ps": 21, "percent_of_heat": 1.1}, {"branch": 1, "at": "q = (0, 1/13, −1/13)", "equivalent_wavevectors": 2, "frequency_cm-1": 7, "speed_km_per_s": 1.9, "lifetime_ps": 96, "percent_of_heat": 1.1}, {"branch": 3, "at": "q = (1/13, 1/13, −1/13)", "equivalent_wavevectors": 2, "frequency_cm-1": 20, "speed_km_per_s": 3.1, "lifetime_ps": 36, "percent_of_heat": 1.1}], "heat_capacity_weighted_anharmonic_linewidth_percent_of_frequency": 3.3, "that_linewidth_without_four_phonon_scattering_percent": 1.9, "cubic_forces_at_classical_thermal_displacements_percent_of_harmonic": 23, "four_phonon_percent_of_heat_carrying_phonons_scattering": 21, "tunnelling_percent_of_conductivity": 5}, "ground_state": {"method": "r²SCAN+rVV10", "program": "dft", "energy_above_hull_meV_per_atom": 26, "magnetic_order": "none"}, "notes_on_the_results": {"notes": ["The direction of the lowest principal value lies 37° from c.", "The conductivity would be 31% higher without four-phonon scattering, and 1% higher in the relaxation-time approximation.", "Our own correction for the longest sound waves, which phono3py's mesh samples poorly, gives 10% of the conductivity.", "The grains' walls are taken to scatter every phonon. The conductivity in grains includes 0.08 W/(m K) of tunnelling, which was calculated again with the walls' scattering added to the modes' widths. The values by axis within one grain include tunnelling.", "Tunnelling isn't calculated again for the mean values without four-phonon scattering and with one isotope of each element, but is held at 0.08 W/(m K).", "By the fitted force constants, the lowest optical mode at Γ is 67 cm⁻¹, with 55% of its kinetic energy on Se, 23% on S (17% on S2) and 21% on In; and the lowest mode of the waves that double the cell, at q = (0, 1/2, 1/2), is 35 cm⁻¹, with 45% of its kinetic energy on In, 27% on Se and 21% on S (10% on S3). Under 40 cm⁻¹ the fit can be off by tens of cm⁻¹, and can hide a weak instability. A mode can be low because its atoms are heavy, so these shares needn't show which atom is held most loosely.", "A separate calculation of its harmonic spectrum, by frozen waves, found no imaginary mode at its own wavevectors."]}, "run_times": {"this_property": ["Drawing of randomly displaced supercells: 1 s on 4 vCPUs (AMD EPYC).", "r²SCAN+rVV10 single point, 92 runs: from 4 s (30 atoms, 9 k-points) to 12 s (30 atoms, 16 k-points) on 16 vCPUs, summing to 13 min.", "r²SCAN+rVV10 single point, 208 runs: from 8 s (18 atoms, 12 k-points) to 19 s (30 atoms, 2×2×2 k-mesh) on 4 vCPUs (AMD EPYC), summing to 45 min.", "r²SCAN DFPT permittivity and Born charges with their ground state (6 atoms, 5×5×5 k-mesh, further k-points of its own for the field's response): 13 s on 16 vCPUs (AMD EPYC).", "phono3py and FourPhonon, phonon Boltzmann transport with three-phonon scattering and randomly sampled four-phonon processes, after a fit of force constants to given forces (6 atoms, 2,197 three-phonon q-points): 8.3 min on 16 vCPUs (Intel Xeon).", "Together these used 8.8 vCPU-hours."]}}